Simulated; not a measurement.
{"formula": "NpCuAsH", "space_group": "P4/nmm", "property": "band gap", "method": {"name": "HSE06, without phonons or spin–orbit coupling", "program": "dft", "known_error": "In our tests HSE06 closed several narrow gaps, of up to 0.3 eV, and an optical one of 0.75 eV. A zero can also be false where the real crystal has a lower symmetry."}, "notes": ["The remaining notes are on the crystal's structure and ground state.", "A partly filled 5f shell has several states in r²SCAN, and a calculation can end in one that is up to 0.1 eV per atom above the lowest, with another gap and another ranking of the magnetic orders. In our tests, r²SCAN's volumes for metals with moments on uranium, plutonium or americium ran from 6% too small to 15% too large.", "The ground state's moments on neptunium are the spins alone, without the orbital moments that spin–orbit coupling brings. The real moments on neptunium, and their order, may be quite different, and in many such metals they vanish.", "DFT can miss strong correlation in the 5f bands of neptunium, so the real states at the Fermi level may be quite different.", "r²SCAN can give a metal moments that are too large, or that the real one lacks, and can choose the wrong order."], "caution": "Some of these results are doubtful; see the notes after them.", "structure": {"origin_choice": 2, "cell": {"a": 4.022, "c": 7.451}, "sites": [["Np", "2c", 0.25, 0.25, 0.3404], ["Cu", "2a", 0.75, 0.25, 0], ["As", "2c", 0.25, 0.25, 0.8021], ["H", "2b", 0.75, 0.25, 0.5]], "relaxed_in": "r²SCAN", "starting_structure": "a calculated one from the Alexandria database"}, "values": {"band_gap_eV": 0.0}, "ground_state": {"method": "r²SCAN", "program": "dft", "energy_above_hull_meV_per_atom": 0, "band_gap_eV": 0.0, "band_gap_with_spin_orbit_eV": 0.0, "magnetic_order": "antiferromagnetic"}, "notes_on_the_results": {"notes": ["The valence and conduction bands overlap, by at least 0.17 eV.", "HSE06's state is the lower of two that were found with the d or f orbitals filled differently, by 2 meV per atom.", "The remaining notes are on the crystal's structure and ground state.", "In its magnetic order, a distortion strains the crystal by up to 0.6%, which is averaged out in the structure that is given.", "The ground state's bands, in r²SCAN, touch or overlap only slightly, and that functional can close a real gap.", "Spin–orbit coupling takes the ground state's density of states at the Fermi level from 0.04 to 0.11 per eV per atom."]}, "run_times": {"this_property": ["HSE06 single point with band energies, 2 runs (32 atoms, 24 k-points, bands at 5 k-points, spin-polarised): 18 to 22 min each on 32 vCPUs (Intel Xeon).", "PBEsol+U single point, 3 runs (32 atoms, 9 k-points, spin-polarised): 52 s to 3.4 min each on 4 vCPUs (Intel Xeon), summing to 6.5 min.", "PBEsol+U search for the lowest filling of the orbitals (32 atoms, 9 k-points, spin-polarised, light settings): 4.3 min on 4 vCPUs (Intel Xeon).", "Together these used 22 vCPU-hours."]}}